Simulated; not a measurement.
{"what": "The least recoil energy that knocks AlF off a surface, as in sputtering and in the ion step of plasma atomic layer etching", "surface": "a rearranged form of amorphous Al₂O₃ with F, then modified (O replaced by 2 F: 4 in the cell, or 3.6 per nm²)", "kick": "It's given to the group AlF, led by its Al, along the outward normal. All its atoms get the same velocity, whereas a real collision usually hits one. Of a recoil of the Al alone, only 59% would be the motion of the group as a whole, so its threshold could be quite different.", "series": "Other records change the material, its ending, the modifier, its coverage, the kicked atoms or the angle.", "method": "Born–Oppenheimer molecular dynamics in plane-wave PAW DFT, with r²SCAN in VASP, a cutoff of 400 eV and no dipole correction. It has Γ alone, Gaussian smearing of 0.08 eV, whose free energy it follows, and the PAW files Al, F, H and O.", "search": "The kicked atoms are given one common velocity, and the rest start still, at 0 K. Velocity Verlet moves them on VASP's forces, with no thermostat and a time step that keeps each move under about 0.1 Å. As bonds stretch, the electrons are solved again from spin-polarised starts, and a lower state is taken. A trial near the threshold then goes back to about where that state became the lower. The energy that it still gains is added to the outward motion of the kicked atoms and their ligands. A trial ends once the leading atom has turned back, or has come clear, with whatever it carries, by 2.5 Å more than the covalent radii's sum and at least 4 Å, or by 0.8 Å less once it's over the whole slab and pulled by under 0.2 eV/Å. One that does neither in 1.6 ps or 700 steps, or that nears the slab's next image, counts as not leaving. One that is clear counts as leaving if it has energy to spare. That is its kinetic energy along the normal, less the binding that remains and the numerical drift of the total energy, of which a hot molecule, or one with atoms that weren't kicked, is charged only its rise's share. The binding comes from the slab and the fragment calculated apart, each neutral and as it stands. Kicks are tried until one that takes it off and one that doesn't lie within 6%. That assumes that a stronger kick never does less, which can fail where the atom runs into others or can take them with it. Where that seemed likely, a weaker kick was tried too.", "limits": "This is one site and one direction, and counts only the first flight. What leaves is taken to be neutral, and the electrons stay in their lowest state that was found. Their total spin is free to change, which a real flight may be too quick for, and would then cost more. There are no vibrations, which would spread the threshold, and no spin–orbit coupling, which would lower it for a heavy open-shell atom. It isn't the ion energy at which sputtering begins, since an ion passes on only part of its energy, and that has to be turned outwards.", "check_against_measurements": "Three thresholds in r²SCAN were checked against electron-beam damage. A threshold's largest part is the energy to free an atom, which was checked by 24 elements' cohesive energies, without zero-point or spin–orbit terms. In r²SCAN those are a mean of 0.36 eV (6%) off, and the differences between elements 0.51 eV (25%), of which 94% have the right sign. The three thresholds meet the marks that were set beforehand, and those differences miss theirs, of 20%. Neither check has a surface of this sort, so it's unchecked.", "slab": "Al₃₆F₁₆H₆O₄₉, over 111 Å². The slab was cut from a glass that the learned potential PET-MAD-S 1.6 quenched from the melt, and that r²SCAN+rVV10 relaxed to zero stress. Its lower part is held, and carries three split water molecules. That potential placed the water, and annealed the slab, and r²SCAN+rVV10 then chose among several forms. The top's F atoms took the places of the hydroxyls from four split water molecules. This is one patch of 1.1 nm² of one glass, whose sites differ from each other and from other patches'. All that, and any count in its name, describes the surface as it was first made. A further search with nothing added, on learned potentials and then in DFT, found a rearranged form, which is the start here. Its energy against the first, in eV a cell, is -1.16 in r²SCAN+rVV10, -1.45 in RPBE and -1.20 in rev-vdW-DF2. Back bonds broken: 5 Al–O and 3 Al–F. New ones: 3 Al–F and 3 Al–O. Some F has gone into the slab, down to 3.6 Å under its top cation. A real surface needn't have this form. The modified layer is the lowest, in r²SCAN+rVV10 in our DFT code, of those that learned potentials proposed after 7,114 trial structures. A plasma leaves a layer that is less ordered, and often thicker. Its lattice is r²SCAN+rVV10's, from our DFT code. Its free atoms were relaxed in r²SCAN in VASP, to a largest force of 0.03 eV/Å.", "threshold_in_r²SCAN": {"eV": 13.7, "between_eV": [13.37, 13.9], "found": "where the spare energy vanishes, by interpolation", "the_Al_leaves_just_above_it_as": "AlF₂"}, "the_kicked_atoms": {"about": "In r²SCAN, before the kick. Bonds are judged by distance, up to 1.25 times the covalent radii's sum, but none is counted between a compound's cations, and only one for an H on a non-metal. Bader's charges scatter by about 0.1 e between like atoms.", "kicked_mass_Da": 46.0, "depth_of_the_Al_under_the_highest_atom_Å": 1.59, "bonds_to_the_rest_Å": {"Al–F": [1.77, 1.78, 1.81, 1.87]}, "bonds_within_the_group_Å": {"Al–F": [1.64]}, "Bader_charges_e": {"the_kicked_Al": 2.55, "the_whole_group": 1.72, "mean_of_the_atoms_that_hold_it": {"F": -0.87}}, "the_slab's_gap_on_these_k_points_eV": 4.76}, "frozen_removal_energy": {"about": "The energy to take the kicked atoms far away with every atom frozen, theirs and the slab's, as single points on the r²SCAN structure. The slab and the free atoms are each neutral, and each the lowest that a few starting spins led to. The other methods start from r²SCAN's electronic states, and only rVV10 has long-range dispersion. Nothing relaxes, so it's more than a desorption energy.", "eV": {"r²SCAN": 13.72, "r²SCAN+rVV10": 13.88, "PBEsol": 12.72, "RPBE": 11.57, "HSE06": 14.19}, "the_methods": "agree that it costs energy", "spread_eV": 2.62, "spread_%_of_r²SCAN's": 19.1, "moments_in_r²SCAN_μB": {"free AlF": 0, "the slab that is left": 1.98}}, "trials_in_r²SCAN": [{"kick_eV": 13.37, "outcome": "AlF₂ comes clear, but would fall back", "after_fs": 229, "steps_calculated": 103, "highest_rise_of_the_group's_centre_Å": 5.25, "kinetic_energy_along_the_normal_eV": 0.41, "binding_that_remains_eV": 0.95, "spare_eV": -0.37, "gained_by_changes_of_spin_state_eV": 0.03, "drift_of_the_total_energy_%_of_the_kick": -2.2}, {"kick_eV": 13.9, "outcome": "AlF₂ leaves", "after_fs": 183, "steps_calculated": 89, "highest_rise_of_the_group's_centre_Å": 5.42, "kinetic_energy_along_the_normal_eV": 1.12, "binding_that_remains_eV": 0.82, "spare_eV": 0.32, "gained_by_changes_of_spin_state_eV": 0.04, "drift_of_the_total_energy_%_of_the_kick": -0.3}, {"kick_eV": 14.54, "outcome": "AlF₂ leaves", "after_fs": 170, "steps_calculated": 88, "highest_rise_of_the_group's_centre_Å": 5.62, "kinetic_energy_along_the_normal_eV": 1.67, "binding_that_remains_eV": 0.49, "spare_eV": 1.25, "gained_by_changes_of_spin_state_eV": 0.03, "drift_of_the_total_energy_%_of_the_kick": -0.7}, {"kick_eV": 19.5, "outcome": "AlF₂ leaves", "after_fs": 98, "steps_calculated": 75, "highest_rise_of_the_group's_centre_Å": 5.22, "kinetic_energy_along_the_normal_eV": 6.04, "binding_that_remains_eV": 0.65, "spare_eV": 5.48, "gained_by_changes_of_spin_state_eV": 0.02, "drift_of_the_total_energy_%_of_the_kick": -0.7}], "the_slowest_flight_that_left": {"about": "In r²SCAN, after the kick of 13.9 eV. The rise, the kinetic energy and the pull are along the normal, for the centre of mass of the kicked atoms with any ligands that hung on them, less any that have broken away. Their moment is that within the PAW spheres, which hold only part of it.", "columns": ["fs", "rise_Å", "kinetic_energy_eV", "the_cell's_potential_energy_eV", "pull_back_eV_per_Å", "moment_μB"], "rows": [[7.12, 0.53, 12.18, 1.71, 5.35, 0.0], [14.6, 1.03, 9.23, 4.37, 6.1, 0.0], [23.16, 1.52, 6.29, 6.76, 5.94, 0.0], [34.26, 2.02, 3.57, 8.0, 4.75, 0.0], [49.43, 2.53, 2.7, 8.71, -3.01, 0.0], [63.83, 3.05, 3.02, 8.67, 2.28, 0.0], [78.64, 3.52, 1.72, 9.18, 2.64, 0.0], [99.54, 4.0, 1.19, 9.12, -0.72, 0.0], [121.96, 4.52, 0.92, 9.33, 2.86, 0.17], [155.74, 5.04, 0.65, 9.32, 0.77, 0.17]], "hardest_pull_eV_per_Å": 6.15, "at_a_rise_of_Å": 1.28, "as_AlF₂_comes_clear": {"angle_from_the_normal_deg": 33, "kinetic_energy_of_its_sideways_motion_eV": 0.47, "kinetic_energy_of_its_rotation_and_vibration_eV": 1.17, "kinetic_energy_of_the_slab_eV": 1.8, "largest_move_of_an_atom_of_the_slab_Å": 1.31}}, "tests_of_the_method": {"The frozen removal energy in r²SCAN on a shifted 2×2 mesh": {"eV": 13.72, "difference_eV": 0.0, "difference_%": 0.0}}, "structure": {"about": "In Å, with atoms counted from 0.", "cell": [[10.363, 0.0, 0.0], [-0.074, 10.699, 0.0], [0.0, 0.0, 25.6]], "symbols": ["Al", "Al", "O", "O", "O", "Al", "O", "Al", "O", "O", "O", "Al", "O", "O", "O", "Al", "O", "Al", "Al", "Al", "Al", "O", "O", "O", "O", "Al", "O", "O", "O", "Al", "O", "Al", "O", "Al", "Al", "O", "O", "O", "O", "Al", "O", "O", "Al", "O", "H", "H", "O", "H", "H", "O", "H", "H", "Al", "Al", "O", "O", "O", "O", "O", "Al", "O", "Al", "Al", "O", "O", "Al", "O", "Al", "O", "Al", "Al", "O", "Al", "O", "Al", "O", "Al", "Al", "O", "Al", "O", "O", "Al", "O", "Al", "Al", "O", "O", "Al", "Al", "F", "F", "F", "F", "F", "F", "F", "F", "F", "F", "F", "F", "O", "F", "F", "F", "F"], "positions": [[1.776, 5.05, 4.104], [1.059, 2.227, 4.485], [7.309, 9.059, 3.923], [9.895, 2.857, 3.856], [2.843, 6.349, 4.106], [8.641, 10.293, 4.097], [2.407, 3.369, 4.13], [9.449, 4.684, 4.081], [7.394, 1.112, 4.008], [9.609, 8.793, 4.656], [0.419, 4.942, 5.326], [3.141, 7.388, 5.432], [5.21, 2.731, 4.013], [3.776, 9.044, 5.201], [1.708, 0.529, 4.281], [8.071, 7.672, 4.858], [9.387, 0.712, 5.424], [8.473, 2.212, 4.85], [3.864, 3.176, 5.336], [5.698, 9.097, 4.78], [2.936, 10.63, 5.5], [1.593, 7.613, 6.329], [4.031, 1.361, 5.509], [7.882, 4.029, 4.639], [8.667, 6.339, 3.703], [10.305, 8.272, 6.16], [9.011, 7.104, 6.36], [6.329, 7.542, 5.528], [4.096, 6.629, 6.674], [0.954, 4.024, 6.782], [0.801, 2.328, 6.245], [0.226, 0.58, 6.739], [2.728, 4.054, 6.619], [5.694, 1.061, 4.626], [6.879, 4.149, 6.114], [1.936, 10.629, 6.955], [9.971, 9.604, 7.252], [5.972, 10.427, 5.972], [5.134, 4.168, 6.174], [5.875, 6.843, 7.183], [7.274, 5.504, 7.122], [7.605, 2.534, 6.503], [4.009, 4.947, 7.604], [0.467, 5.129, 2.828], [0.559, 4.656, 2.0], [9.216, 6.821, 3.071], [5.081, 10.394, 3.52], [5.632, 10.403, 2.731], [5.85, 3.325, 3.611], [9.748, 10.666, 2.761], [9.607, 0.713, 2.198], [1.074, 0.032, 3.696], [8.882, 5.927, 7.673], [2.006, 7.268, 8.064], [10.065, 4.595, 7.87], [5.222, 5.798, 8.656], [2.448, 5.63, 8.551], [9.816, 1.3, 8.248], [0.343, 7.498, 8.742], [5.853, 10.171, 7.676], [2.401, 1.497, 9.355], [9.669, 4.393, 9.724], [2.674, 10.427, 8.837], [8.674, 5.907, 9.445], [2.836, 8.552, 8.947], [10.094, 9.176, 8.918], [6.326, 8.457, 8.159], [8.164, 1.836, 8.02], [0.525, 5.501, 10.594], [5.387, 3.309, 12.066], [0.623, 1.323, 9.651], [4.54, 10.751, 8.722], [5.043, 5.99, 10.373], [0.878, 10.285, 9.539], [3.644, 2.587, 9.849], [3.269, 4.013, 10.717], [7.015, 8.461, 9.829], [2.834, 8.343, 10.783], [7.028, 0.6, 8.554], [8.563, 2.139, 12.042], [3.412, 6.643, 10.799], [6.335, 7.171, 10.781], [2.253, 5.342, 10.314], [5.837, 4.955, 11.582], [5.962, 0.651, 10.049], [5.623, 9.187, 12.395], [5.098, 2.049, 10.735], [6.146, 9.729, 10.785], [9.838, 6.979, 10.369], [7.051, 6.261, 12.231], [8.765, 6.78, 11.847], [1.123, 8.029, 11.201], [9.123, 1.646, 13.506], [4.373, 3.288, 8.439], [4.344, 3.094, 13.318], [8.22, 3.196, 9.122], [10.92, 3.118, 9.742], [6.511, 7.868, 13.112], [6.981, 2.801, 12.609], [7.561, 1.2, 10.93], [5.658, 10.507, 13.373], [9.99, 1.364, 11.119], [8.775, 8.592, 9.932], [9.004, 3.712, 11.337], [7.445, 5.468, 13.633], [4.023, 8.525, 12.27], [3.065, 10.089, 10.791]], "held_atoms": [0, 1, 2, 3, 4, 5, 6, 7, 8, 9, 10, 11, 12, 13, 14, 15, 16, 17, 18, 19, 20, 21, 22, 23, 24, 25, 26, 27, 28, 29, 30, 31, 32, 33, 34, 35, 36, 37, 38, 39, 40, 41, 42, 43, 44, 45, 46, 47, 48, 49, 50, 51], "kicked_atoms": [79, 92], "direction_of_the_kick": [0, 0, 1], "moves_of_over_0.2_Å_by_the_end_of_the_trial_at_13.9_eV": {"O 60": [-0.14, 0.18, -0.12], "Al 61": [-0.24, 0.03, 0.07], "O 63": [0.07, 0.28, -0.1], "Al 69": [-0.48, 0.15, -0.26], "O 71": [-0.24, -0.04, -0.39], "Al 74": [0.09, -0.25, -0.06], "O 75": [0.02, -0.23, 0.11], "O 78": [-0.01, 0.1, 0.2], "Al 79": [-1.36, 1.45, 5.51], "Al 84": [0.59, 0.2, 0.51], "Al 85": [0.19, -0.31, 0.07], "O 87": [0.35, 0.1, 0.25], "Al 89": [0.17, -0.31, -0.09], "F 90": [0.19, 0.05, 0.07], "F 92": [-1.74, 3.01, 5.3], "F 94": [0.26, -0.04, 0.08], "F 95": [-0.21, 0.16, -0.25], "F 96": [-0.72, -0.25, 0.45], "F 97": [0.03, -0.42, 0.08], "F 98": [0.75, -0.65, 4.78], "F 99": [0.34, 0.37, 0.35], "F 100": [0.12, -0.57, 0.4], "F 101": [1.2, -0.4, 0.33], "F 103": [-0.71, 0.78, -0.27], "F 104": [0.07, -0.3, -0.05], "F 105": [0.15, -0.07, -0.25]}}, "run_times": ["r²SCAN relaxation in VASP (107 atoms): 383 s on 32 vCPUs (AMD EPYC).", "single point in VASP (r²SCAN), 8 runs (104 to 107 atoms): 55 to 2,781 s each on 32 vCPUs (AMD EPYC, Intel Xeon).", "single points of a free atom or molecule in VASP, in several spin states (r²SCAN), 5 runs (2 to 3 atoms): 26 to 79 s each on 16 vCPUs (AMD EPYC, Intel Xeon).", "a leg of a r²SCAN trajectory in VASP, 18 runs (107 atoms): 1,688 to 5,500 s each on 32 vCPUs (AMD EPYC, Intel Xeon).", "single points in VASP (r²SCAN, r²SCAN+rVV10, PBEsol, RPBE), 2 runs (105 to 107 atoms): 129 to 1,193 s each on 32 vCPUs (AMD EPYC, Intel Xeon).", "single points of a free atom or molecule in VASP, in several spin states (r²SCAN, r²SCAN+rVV10, PBEsol, RPBE) (2 atoms): 68 s on 16 vCPUs (Intel Xeon).", "r²SCAN single point in VASP, with Bader's charges by critic2 (107 atoms): 122 s on 32 vCPUs (Intel Xeon).", "single points in VASP (r²SCAN, HSE06), 2 runs (105 to 107 atoms): 466 to 1,213 s each on 32 vCPUs (AMD EPYC).", "single points of a free atom or molecule in VASP, in several spin states (r²SCAN, HSE06) (2 atoms): 55 s on 16 vCPUs (Intel Xeon)."]}